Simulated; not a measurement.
{"guest": "H", "face": "Cu(111)", "about": "H in place of Cu, from the face inwards. That bears on whether it gathers at the face of a growing film of Cu, or is buried in it.", "method": "Plane-wave PAW DFT in VASP 6.6.1, with its usual datasets at 450 eV. rev-vdW-DF2 made the structures, from the proposals of the learned potential PET-MAD. RPBE, BEEF-vdW and r²SCAN+rVV10 are single points on those, with all lengths scaled to each one's own lattice. The face is an ideal one, in a small cell with no other defect, and energies are electronic unless they say otherwise. The slab is Cu54, 10.4 Å thick with its lowest 18 atoms held, in a cell of 0.51 nm² by 23.9 Å. Its k-mesh is 3×3 for structures and 7×7 for energies, which are extrapolated from a Gaussian smearing of 0.2 eV, and have a dipole correction. The slab's runs have no spin, and each state was tested for a magnet from one start in rev-vdW-DF2. Against rev-vdW-DF2's, lengths are +2.0% in RPBE, +1.6% in BEEF-vdW, -1.0% in r²SCAN+rVV10. The guest is counted from ½ H2, in the gas, and the atom that it replaces from solid Cu.", "search": "One Cu atom was replaced in each of 3 of its planes. At each site, PET-MAD relaxed 32 starts up to 1.5 Å off the site, and DFT the lowest one or two that stayed within 2.4 Å of it and left the other atoms on theirs. Any structure in which whole planes of the film had slid was set aside, even if lower, since these values are for the unfaulted film. The guest may be lower between the atoms, on top of the face, or where a neighbour has filled the site, none of which is sought here, and nor is any barrier.", "known_errors": ["Our check against measurements, mostly quoted ones, had only lone atoms in pure metals, with no halogen and only two on a lattice site. It added the interstitials' zero-point energies. For the deepest H's energy against the enthalpy of solution in the bulk, in 14 cases (H), rev-vdW-DF2 was off by a mean 0.11 eV (24% of their mean size), and by 21% in the changes between them, which met our mark. The first figure is 42% in RPBE, 52% in BEEF-vdW and 23% in r²SCAN+rVV10. For the face's state against the deepest, beside the enthalpy of segregation, in 15 cases (C, S, Si and H), rev-vdW-DF2 was off by a mean 0.29 eV (23% of their mean size), and by 56% in the changes between them, which missed our mark. The first figure is 25% in RPBE, 25% in BEEF-vdW and 30% in r²SCAN+rVV10. Those on a lattice site were off by 0.70 eV (50%) and 0.75 eV (79%), against measurements that we had marked beforehand as weak.", "In random samples, the differences between a case's states and tops moved by a mean 0.01 eV (1% of their mean size) and at most 0.10 eV, in 174 cases, with two more k-points each way in rev-vdW-DF2. Lone atoms' formation energies then moved by a mean 0.01 eV (1% of their mean size) and at most 0.14 eV, in 171 cases. The Bader charges' grid wasn't tested.", "Our DFT code, a second code with its own datasets, differed on the energies between states and tops by a mean 0.02 eV (1% of their mean size) and at most 0.14 eV, in 122 cases, and in r²SCAN+rVV10 by a mean 0.02 eV (1% of their mean size) and at most 0.15 eV, in 122 cases. It didn't repeat the formation energies.", "On lattice sites, a larger slab moved those differences in rev-vdW-DF2 by a mean 0.11 eV (13% of their mean size) and at most 0.53 eV, in 18 cases, and the formation energies by a mean 0.09 eV (5% of their mean size) and at most 0.59 eV, in 20 cases.", "Between the atoms, a larger slab moved those differences in rev-vdW-DF2 by a mean 0.08 eV (4% of their mean size) and at most 0.37 eV, in 9 cases, and the formation energies by a mean 0.05 eV (4% of their mean size) and at most 0.20 eV, in 9 cases.", "With three times the starts, on the same potential, 1 of 119 states and 1 of 15 tops were new or over 0.05 eV lower."], "sites": [{"site_under_the_outermost_atoms_Å": 0.0, "the_guest_lies": "at the side of the vacancy, whose own cost these energies include", "formation_energy_eV": {"rev-vdW-DF2": 1.0, "RPBE": 1.07, "BEEF-vdW": 1.09, "r²SCAN+rVV10": 1.05, "range": "0.09 eV, 9% of their mean size", "signs": "agree"}, "energy_over_that_at_4.1_Å_eV": {"rev-vdW-DF2": -0.29, "RPBE": -0.22, "BEEF-vdW": -0.28, "r²SCAN+rVV10": -0.28, "range": "0.07 eV, 26% of their mean size", "signs": "agree"}, "in_rev-vdW-DF2": {"move_off_the_site_Å": 1.09, "height_over_the_clean_face's_outermost_atoms_Å": -1.09, "nearest_neighbours_Å": {"Cu": [1.73, 1.73, 1.73]}, "bader_charge_e": -0.19, "largest_move_of_a_film_atom_Å": 0.05, "it_and_its_neighbours_Å": "H 0.00 0.00 -1.09; Cu -1.27 0.73 -2.01; Cu 0.00 -1.47 -2.01; Cu 1.27 0.73 -2.01"}}, {"site_under_the_outermost_atoms_Å": 2.1, "the_guest_lies": "at the side of the vacancy, whose own cost these energies include", "formation_energy_eV": {"rev-vdW-DF2": 1.19, "RPBE": 1.2, "BEEF-vdW": 1.28, "r²SCAN+rVV10": 1.21, "range": "0.09 eV, 7% of their mean size", "signs": "agree"}, "energy_over_that_at_4.1_Å_eV": {"rev-vdW-DF2": -0.1, "RPBE": -0.09, "BEEF-vdW": -0.09, "r²SCAN+rVV10": -0.12, "range": "0.03 eV, of values near zero", "signs": "agree"}, "in_rev-vdW-DF2": {"move_off_the_site_Å": 1.7, "height_over_the_clean_face's_outermost_atoms_Å": -3.04, "nearest_neighbours_Å": {"Cu": [1.81, 1.81, 1.83, 1.83, 1.92]}, "bader_charge_e": -0.21, "largest_move_of_a_film_atom_Å": 0.06, "it_and_its_neighbours_Å": "H 0.00 0.00 -3.04; Cu -1.29 -0.67 -4.13; Cu 1.29 -0.67 -4.13; Cu -1.28 0.82 -2.04; Cu 1.28 0.82 -2.04; Cu 0.00 1.57 -4.15"}}, {"site_under_the_outermost_atoms_Å": 4.1, "the_guest_lies": "at the side of the vacancy, whose own cost these energies include", "formation_energy_eV": {"rev-vdW-DF2": 1.29, "RPBE": 1.29, "BEEF-vdW": 1.37, "r²SCAN+rVV10": 1.33, "range": "0.08 eV, 6% of their mean size", "signs": "agree"}, "in_rev-vdW-DF2": {"move_off_the_site_Å": 1.7, "height_over_the_clean_face's_outermost_atoms_Å": -5.13, "nearest_neighbours_Å": {"Cu": [1.82, 1.82, 1.83, 1.83, 1.92]}, "bader_charge_e": -0.21, "largest_move_of_a_film_atom_Å": 0.05, "it_and_its_neighbours_Å": "H 0.00 0.00 -5.13; Cu -1.29 -0.67 -6.22; Cu 1.29 -0.67 -6.22; Cu 1.28 0.82 -4.13; Cu -1.28 0.82 -4.12; Cu 0.00 1.57 -6.23"}}], "doubts": ["Some of these results are doubtful; see the notes after them."], "notes_on_the_results": {"doubts": ["The state at 0.0 Å isn't the lowest that was found. A structure with the guest over 2.4 Å from the site lies 0.44 eV lower, in rev-vdW-DF2 on the structures' mesh, and such structures weren't sought for themselves.", "The state at 2.1 Å isn't the lowest that was found. A structure with the guest over 2.4 Å from the site lies 0.62 eV lower, in rev-vdW-DF2 on the structures' mesh, and such structures weren't sought for themselves."]}, "run_times": ["rev-vdW-DF2 single points on a crystal at several volumes in VASP (1 atoms): 406 s on 16 vCPUs (AMD EPYC).", "RPBE single points on a crystal at several volumes in VASP (1 atoms): 24 s on 16 vCPUs (AMD EPYC).", "BEEF-vdW single points on a crystal at several volumes in VASP (1 atoms): 333 s on 16 vCPUs (AMD EPYC).", "r²SCAN+rVV10 single points on a crystal at several volumes in VASP (1 atoms): 81 s on 16 vCPUs (AMD EPYC).", "a search with the learned potential PET-MAD, 4 runs (54 atoms): 42 to 97 s each on 16 vCPUs (AMD EPYC, Intel Xeon).", "rev-vdW-DF2 relaxation of a slab in VASP, with the learned potential PET-MAD choosing the steps, 9 runs (54 atoms): 484 to 778 s each on 16 vCPUs (AMD EPYC, Intel Xeon).", "rev-vdW-DF2 single point on a slab in VASP, with Bader's charges by critic2, 5 runs (54 atoms): 702 to 987 s each on 16 vCPUs (AMD EPYC, Intel Xeon).", "RPBE, BEEF-vdW and r²SCAN+rVV10 single points on a slab in VASP, 4 runs (54 atoms): 3,867 to 7,045 s each on 16 vCPUs (AMD EPYC).", "rev-vdW-DF2 test for spin in VASP, 4 runs (54 atoms): 926 to 1,803 s each on 16 vCPUs (AMD EPYC, Intel Xeon).", "rev-vdW-DF2 relaxation of a molecule, and its single points in four functionals, in VASP (2 atoms): 132 s on 16 vCPUs (AMD EPYC)."]}